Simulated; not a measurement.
{"formula": "Co4NiIr3", "space_group": "C2/m", "property": "relaxed structure and formation energy", "method": {"name": "r²SCAN", "program": "dft", "known_error": "On magnetic metals in our tests, it missed measured formation enthalpies by 0.08 eV per atom and volumes by 2% on average. Its competing phases and elements may have used any of our builds. Put on one zero, their energies agreed within 0.13 meV per atom in nine of ten, but about one magnetic run in fifty ended in another state."}, "notes": ["A learned potential took the relaxation's first steps, and DFT finished it. No distortion of lower symmetry was looked for, except any that an order of spins or orbitals brings, so the crystal may be unstable against one.", "The values with spin–orbit coupling rest on a further run, with no atom moved and the spins started along c. All the others leave it out.", "The hull is built from a list of measured and predicted phases of these elements, in the same method. Most of those were relaxed by a learned potential and then loosely by DFT, which in a few left the potential's cell as it was.", "In our tests the cohesive energies of 22 transition metals missed by 0.4 eV per atom on average, and a compound carries its elements' errors in proportion.", "The states at the Fermi level are averaged over about 0.1 eV.", "A label such as Co1 counts that element's sites, in the structure's order.", "The formation energy is relative to ferromagnetic fcc Co (lower in r²SCAN than its usual form), ferromagnetic fcc Ni and fcc Ir.", "Our list of phases has no other structure of this formula, so none was compared.", "r²SCAN puts the magnetic metals Cr, Fe and Co too low in energy beside many of their compounds, so one that has been made can seem unstable, most of all where that element is among its competing phases. In our tests, the formation energies of CoSb, Co₂P, Zr₂Co, HfCo₂, FeGe, FeSi and Cr₃Si lay about 0.1 to 0.2 eV per atom above measured ones, but those of Pt's alloys with Cr or Fe (CrPt₃, FePt, FePt₃ and Fe₃Pt) lay about as far below.", "The magnetic orders were compared without spin–orbit coupling, which is strong on Ir, and can change which is lowest.", "r²SCAN can give a metal moments that are too large, or that the real one lacks, and can choose the wrong order."], "structure": {"cell": {"a": 8.146, "b": 3.709, "c": 7.379, "beta": 116.89}, "sites": [["Co", "4i", 0.2484, 0, 0.3701], ["Co", "4i", 0.2505, 0, 0.8775], ["Ni", "2a", 0, 0, 0], ["Ir", "2c", 0, 0, 0.5], ["Ir", "4i", 0.4996, 0, 0.2398]], "relaxed_in": "r²SCAN", "before_relaxation": {"source": "a calculated one from the Alexandria database", "space_group": "C2/m", "cell": {"a": 8.11, "b": 3.691, "c": 7.369, "beta": 117.01}, "sites": [["Co", "4i", 0.2483, 0, 0.3723], ["Co", "4i", 0.2515, 0, 0.8772], ["Ni", "2a", 0, 0, 0], ["Ir", "2c", 0, 0, 0.5], ["Ir", "4i", 0.4991, 0, 0.2428]]}}, "values": {"formation_energy_eV_per_atom": 0.057, "energy_above_hull_meV_per_atom": 67, "cohesive_energy_eV_per_atom": 5.56, "band_gap_eV": 0.0, "states_at_fermi_level_per_eV_per_atom": 0.88, "unenhanced_sommerfeld_coefficient_mJ_per_K2_per_mol_of_atoms": 2.07, "density_g_per_cm3": 14.55, "volume_Å3_per_atom": 12.43, "magnetic_order": "ferromagnetic", "kind_of_order_is_decided_in_this_method": true, "net_moment_μB_per_formula_unit": 11.36, "formation_energy_with_spin_orbit_eV_per_atom": 0.053, "band_gap_with_spin_orbit_eV": 0.0, "states_at_fermi_level_with_spin_orbit_per_eV_per_atom": 0.95, "dimensions_of_bonding": 3, "is_polar": false, "nearest_neighbours_Å": {"Co–Ir": 2.52, "Co–Ni": 2.56}, "neighbours": {"Co1": "1 Ni at 2.56 Å, 7 Ir at 2.59 to 2.67 Å and 4 Co (2 at 2.61 and 2 at 2.66 Å) [cuboctahedron]", "Co2": "5 Ir (1 at 2.52, 1 at 2.55 and 3 at 2.60 Å), 3 Ni (1 at 2.58 and 2 at 2.59 Å) and 4 Co (2 at 2.59 and 2 at 2.61 Å) [cuboctahedron]", "Ni": "8 Co (2 at 2.56, 2 at 2.58 and 4 at 2.59 Å) and 4 Ir at 2.56 Å [cuboctahedron]", "Ir1": "8 Co at 2.60 Å and 4 Ir at 2.67 Å [cuboctahedron]", "Ir2": "8 Co at 2.52 to 2.67 Å, 2 Ni at 2.56 Å and 2 Ir at 2.67 Å [cuboctahedron]"}, "shortest_distances_of_other_pairs_Å": {"Ni–Ni": 3.71}, "lowest_mixture_of_other_formulas": [{"formula": "Co3Ni", "space_group": "P6_3/mmc", "share_of_atoms": 0.5, "formation_energy_eV_per_atom": -0.021, "structure_is_from": "the Materials Project"}, {"formula": "Ir", "share_of_atoms": 0.375}, {"formula": "Co", "share_of_atoms": 0.125}], "energy_above_that_mixture_meV_per_atom": 67}, "run_times": {"relaxation_and_ground_state": ["The learned potential PET-OMat, first guess at the structure, which DFT may not use (8 atoms): 11 s on 4 vCPUs (AMD EPYC).", "r²SCAN single point, 13 runs (8 atoms): from 12 s (375 k-points, light settings) to 45 s (375 k-points, spin-polarised, light settings) on 4 vCPUs (AMD EPYC), summing to 5.5 min.", "r²SCAN single point, 34 runs (spin-polarised): from 11 s (8 atoms, 400 k-points, light settings) to 72 s (16 atoms, 480 k-points) on 16 vCPUs, summing to 15 min.", "r²SCAN relaxation, 9 runs (spin-polarised): from 21 s (8 atoms, 400 k-points, 6 steps) to 79 s (16 atoms, 210 k-points, 7 steps) on 16 vCPUs, summing to 8.0 min.", "r²SCAN single point with band energies, 2 runs (8 atoms, 960 k-points, bands at 318 k-points, spin-polarised): 32 to 36 s each on 16 vCPUs (AMD EPYC).", "r²SCAN single point with density of states (8 atoms, 192 k-points, 1,536-point k-mesh for the density of states, spin-polarised): 24 s on 16 vCPUs (AMD EPYC).", "r²SCAN+SOC single point with density of states (8 atoms, 192 k-points, 1,536-point k-mesh for the density of states): 72 s on 16 vCPUs (AMD EPYC).", "Together these used 7.3 vCPU-hours."]}}